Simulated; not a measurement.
{"formula": "TeSe2", "space_group": "R-3m", "property": "point defect", "of": {"defect": "Br on Se's site"}, "method": {"name": "HSE06 supercell at one k-point, with the atoms held where r²SCAN+rVV10 left them after a search in PBEsol, and corrected for its size", "program": "VASP 6.6.1, with our DFT code for the band gap and the permittivities, and pydefect 0.10.1 for the correction", "known_error": "Twenty donors' levels were 0.13 eV from measured ones on average, but the eight deeper than 0.1 eV were 0.3 off and the worst 1.2."}, "notes": ["Charges from +1 to −1 were calculated, in a supercell of 48 atoms whose images lie 11.0 Å apart. There, at one mean-value k-point, away from Γ, VASP relaxed eleven defect structures with PBEsol, and then, with r²SCAN+rVV10, the best at each charge that the defect held. A relaxation stops, often at its first step in the second functional, once it is predicted to gain under 4 meV more in the first or 8 meV in the second, and that gain is counted. One that runs out of steps may have up to 50 meV left. The size correction (after Kumagai and Oba) uses a static permittivity of 10 to 165 by axis, from our DFT code's perturbation theory with r²SCAN. That functional gives this crystal a direct gap of only 0.25 eV, so the permittivity is a rough one, from a coarse k-mesh that avoids the points of high symmetry.", "Only the nearest neighbours are listed, so longer bonds may be left out.", "A shallow level's depth isn't the hybrid's own, since the model takes its mass and permittivity from the study in r²SCAN.", "The remaining notes are on the crystal's structure and ground state.", "The ground state's two gaps alone don't show whether spin–orbit coupling has inverted the bands.", "With spin–orbit coupling a gap in r²SCAN+rVV10 is usually too narrow, unless the bands are inverted, so it needn't be nearer the real one than the gap without."], "caution": "Some of these results are doubtful; see the notes after them.", "structure": {"cell": {"a": 3.937, "c": 18.792}, "sites": [["Te", "3a", 0, 0, 0], ["Se", "6c", 0, 0, 0.2448]], "relaxed_in": "r²SCAN+rVV10", "starting_structure": "a calculated one from the Alexandria database"}, "values": {"host_band_gap_eV": 0.41, "stable_charges": [1, 0], "transition_levels": [{"charges": "+1/0", "above_valence_band_eV": 0.41, "below_conduction_band_eV": 0.0, "kind": "shallow donor"}]}, "ground_state": {"method": "r²SCAN+rVV10", "program": "our DFT code", "energy_above_hull_meV_per_atom": 19, "magnetic_order": "none"}, "notes_on_the_results": {"notes": ["VASP then ran HSE06 on two of the defect's structures and on the perfect cell, with the atoms held. Those are the states that were stable in r²SCAN or might become so, and the hybrid hasn't tested any other charge. The valence-band top is the perfect cell's highest level, moved by r²SCAN's step from its k-point to the true top, and the gap of 0.4 eV is HSE06's by our DFT code. These values leave out spin–orbit coupling, which narrows the ground state's gap by 0.12 eV.", "As the Fermi level rises through the gap, the defect's charge goes from +1 to 0. (+1/0) is shallow: no deeper state of its electron was found, and a hydrogen-like model with a calculated band mass of 0.12 free-electron masses binds it by under 0.01 eV. No negative state was found to be stable in the gap.", "Counting from the valence-band top, the study from r²SCAN+rVV10's energies, in the same gap, has (+1/0) shallow, under 0.01 eV from the conduction-band bottom by a hydrogen-like model.", "At a charge of +1, it has 3 Te at 2.99 to 3.03 Å and 3 Se at 3.61 Å, where Se had 3 Te at 2.82 Å and 3 Se at 3.71 Å.", "In HSE06 some of the charge is in a band at a charge of 0, so that state is left out.", "These further numbers aren't settled. A state at a charge of 0 isn't counted, since some of the charge is in a band. If it is counted, then by HSE06's own states, at +1 and 0, (+1/0) lies 0.79 eV inside the conduction band. The energy of so spread an electron depends on the cell. At its one k-point, the perfect crystal's lowest empty level lies 0.90 eV above the conduction-band bottom, and the electron gains up to 0.10 eV by exchange with itself.", "The remaining notes are on the crystal's structure and ground state.", "The crystal lies 19 meV per atom above another structure of this formula, one from the Materials Project in space group C2, whose strongest bonds, judged by their lengths, form chains.", "In r²SCAN+rVV10, a gap as narrow as this crystal's is often half the real one, or less."]}, "run_times": {"this_property": ["Our DFT code, r²SCAN single point, 2 runs (3 atoms): 6 s (108 k-points) and 6 s (500 k-points) on 4 vCPUs (AMD EPYC).", "Our DFT code, r²SCAN single point with band energies, 5 runs (3 atoms, 256 k-points): from 5 s (bands at 15 k-points) to 9 s (bands at 156 k-points) on 4 vCPUs (AMD EPYC), summing to 31 s.", "Our DFT code, HSE06 single point with band energies, 2 runs (3 atoms, 196 k-points, bands at 3 k-points): 26 to 27 s each on 16 vCPUs (AMD EPYC).", "Our DFT code, r²SCAN DFPT permittivity and Born charges with their ground state (3 atoms, 108 k-points): 91 s on 4 vCPUs (AMD EPYC).", "Our DFT code, r²SCAN DFPT Γ-point phonons with their ground state (3 atoms, 108 k-points): 2.6 min on 4 vCPUs (AMD EPYC).", "pydefect, finite-size charge corrections, 14 runs: 3 to 4 s each on 4 vCPUs, summing to 45 s.", "Its runs, timed or not, include those on the perfect crystal, and the semilocal search for the defect's structures."]}}